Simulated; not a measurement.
{"formula": "SrCa2Ti2O7", "space_group": "I4/mmm", "property": "spin–orbit splittings at the band edges", "method": {"name": "r²SCAN with spin–orbit coupling", "program": "dft", "known_error": "In our tests on 11 semiconductors with no atom heavier than tellurium, r²SCAN's split-off energies were typically 5% under the measured ones (in Carrier and Wei, arXiv:cond-mat/0403409), while its gaps are usually too narrow, and its spin splittings have had only one test against measurement (Sakano et al., arXiv:1205.3005)."}, "notes": ["The bands, and so the gap, were made self-consistent with spin–orbit coupling, with no atom moved.", "The crystal has an inversion, which with time reversal keeps every level twofold, so no band's spins are split.", "Coordinates of k are in the reciprocal axes of the conventional cell.", "The remaining notes are on the crystal's structure and ground state.", "The gap in r²SCAN is typically 20 to 30% too narrow, by our tests."], "structure": {"cell": {"a": 3.869, "c": 19.597}, "sites": [["Sr", "2a", 0, 0, 0], ["Ca", "4e", 0, 0, 0.1854], ["Ti", "4e", 0, 0, 0.3975], ["O", "2b", 0, 0, 0.5], ["O", "4e", 0, 0, 0.2998], ["O", "8g", 0, 0.5, 0.1013]], "relaxed_in": "r²SCAN", "starting_structure": "a calculated one, made by putting other elements into a structure from the Materials Project or the Crystallography Open Database and relaxing it with the learned potential PET-OMat"}, "values": {"r²SCAN_gap_without_the_coupling_eV": 2.26, "r²SCAN_gap_with_the_coupling_eV": 2.26, "valence_top_at": "zone-boundary point k = (0.5, 0.5, 0)", "conduction_bottom_at": "Γ", "valence_spin_splitting_meV": 0, "valence_spin_splitting_coefficient_α_eV_Å": 0, "conduction_spin_splitting_meV": 0, "conduction_spin_splitting_coefficient_α_eV_Å": 0}, "ground_state": {"method": "r²SCAN", "program": "dft", "energy_above_hull_meV_per_atom": 21, "magnetic_order": "none"}, "notes_on_the_results": {"notes": ["Without the coupling, neither edge is a threefold level that lies clear of the other bands, so no split-off energy is given."]}, "run_times": {"this_property": ["r²SCAN+SOC single point with band energies (12 atoms, 72 k-points, with a search for the band edges over many further k-points): 13 s on 16 vCPUs (AMD EPYC)."]}}